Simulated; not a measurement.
{"formula": "LaPt2", "space_group": "Fd-3m", "property": "relaxed structure and ground state", "method": {"name": "vdW-DF-cx", "program": "VASP 6.6.1", "in_general": "The crystal is relaxed with density functional theory in VASP, a plane-wave PAW code, using vdW-DF-cx, a nonlocal van der Waals functional, with spin. DFT starts from a learned potential's guess (PET-MAD or PET-OMat) where that lies near the starting structure, and from the starting structure too where the guess goes far. A few collinear magnetic orders are tried wherever a moment survives, and the relaxation keeps the starting symmetry unless such an order lowers it. All this is at 0 K, for perfectly ordered crystals, without zero-point energy, spin–orbit coupling or a Hubbard U. VASP gives the energies, forces and stresses, and our own optimiser moves the atoms and the cell, with the stress corrected for the finite cutoff."}, "values": {"volume_Å3_per_atom": 19.48, "density_g_per_cm3": 15.03, "formation_energy_eV_per_atom": -1.093, "band_gap_eV": 0.0, "magnetic_order": "none"}, "structure": {"origin_choice": 2, "cell": {"a": 7.762}, "sites": [["La", "8a", 0.125, 0.125, 0.125], ["Pt", "16d", 0.5, 0.5, 0.5]], "relaxed_in": "vdW-DF-cx", "starting_structure": "a measured one from the Crystallography Open Database", "before_relaxation": {"space_group": "Fd-3m", "origin_choice": 2, "cell": {"a": 7.781}, "sites": [["La", "8a", 0.125, 0.125, 0.125], ["Pt", "16d", 0.5, 0.5, 0.5]]}}, "measured": ["Measured at an unlisted temperature: a = 7.781 Å (Erdmann and Keller, Journal of Solid State Chemistry 7, 40, 1973; COD 1523578). The relaxed volume is 0.7% smaller."], "notes_on_the_results": {"notes": ["Relaxed LaPt₂: space group Fd-3m, 6 atoms in the primitive cell, 19.48 Å³ per atom, 15.03 g/cm³", "Neighbours: La has 12 Pt at 3.22 Å and 4 La at 3.36 Å. Pt has 6 Pt at 2.74 Å and 6 La at 3.22 Å [icosahedron].", "Formation energy: −1.093 eV per atom, from double hcp La (space group P6_3/mmc) and fcc Pt (space group Fm-3m).", "Magnetism: no moments. No lower state came from starting with parallel spins.", "Band gap (vdW-DF-cx): none, so it is a metal. The density of states at the Fermi level, averaged over about 0.1 eV, is 0.32 per eV per atom."]}, "run_times": {"this_calculation": ["VASP, vdW-DF-cx single point, 4 runs (6 atoms): from 30 s (6×6×6 k-mesh, light settings) to 92 s (6×6×6 k-mesh, spin-polarised, light settings) on 16 vCPUs, summing to 3.8 min.", "The learned potential PET-OMat, finite-difference Hessian to precondition DFT's relaxation (6 atoms): 8 s on 4 vCPUs (AMD EPYC).", "VASP, vdW-DF-cx relaxation (6 atoms, 6×6×6 k-mesh, 4 steps): 2.7 min on 16 vCPUs (AMD EPYC).", "VASP, vdW-DF-cx single point with band energies (6 atoms, 7×7×7 k-mesh, bands at 45 k-points): 68 s on 16 vCPUs (AMD EPYC).", "Together these used 2.0 vCPU-hours."]}}